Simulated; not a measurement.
{"series": "Wet etching by HF, with 2 further water molecules: Si(OH)₃ bound to N", "what_changes": "the group that leaves", "about": "These values are gathered from the members' own records, and the series may have further members that aren't given here. A pair of members is compared in the methods that have both. The methods disagree on it if two put it in opposite orders, each by more than any stated margin, and it's otherwise too close to tell if one is within that margin. Signs are counted likewise. A percentage is null where the mean size is within the margin. Agreement between methods doesn't show that they're right.", "quantities": [{"quantity": "the free-energy barrier at 25 °C, in kJ/mol, as the largest rise from the separate reactants, their complex or an intermediate", "methods_and_checks": ["Each cluster is a free molecule, whose name gives the bond that breaks after a dash, or as atoms 1 and 2 of its SMILES, and one step's rate isn't a film's etch rate. The functionals' values are def2-TZVPD single points by PySCF 2.15.1, in SMD water unless another continuum is named, on B3LYP-D4's structures, which a learned potential proposed, and with B3LYP-D4's vibrations. Any CCSD(T) is Psi4 1.11's DLPNO, with MP2's correction to the basis limit and ωB97M-V's solvation. The separate reactants are the cluster alone, and the etchant with its waters, each at 1 mol/L but for water, which is pure. Every method's barrier is along the path whose top is the lowest found by ωB97M-V, though it may start from a minimum beside that path, and every method's highest free energy is on that same path, which needn't be the lowest by the other methods. These calculations missed their check against measurements. ωB97M-V's barriers are 13 kJ/mol (17%) off on average for molecules in water, and order 49 of 53 clearly different pairs rightly, but its differences are about as far off as the measured ones are large. Against films' etch rates it's 27 kJ/mol (30%) off for Si, Ge and their compounds, and 44 (54%) too low for metals' oxides. It orders only 24 of 35 clear pairs of films rightly, and wrongly makes nitride faster than silica in dilute HF, and Ge slower than Si in H₂O₂."], "members": [{"member": "Si(OH)₃–NH₂", "note": "Associative.", "ωB97M-V": 21.9, "PBE0-D3(BJ)": 23.8, "r²SCAN-D4": 23.3, "LC-ωPBE-D3(BJ)": 26.7, "CCSD(T)": 26.9, "ωB97M-V in C-PCM": 23.1}, {"member": "Si(OH)₃–NHSiH₃", "note": "Associative.", "ωB97M-V": 56.0, "PBE0-D3(BJ)": 56.6, "r²SCAN-D4": 46.4, "LC-ωPBE-D3(BJ)": 58.7, "CCSD(T)": 65.6, "ωB97M-V in C-PCM": 59.2}], "agreement": {"margin": 4.0, "all methods": {"on_each_member's_sign": {"agree": 2, "disagree": 0}, "on_each_pair's_order": {"agree": 1, "disagree": 0}}, "PBE0-D3(BJ) against ωB97M-V": {"on_each_member's_sign": {"agree": 2, "disagree": 0}, "on_each_pair's_order": {"agree": 1, "disagree": 0}, "mean_difference": 1.25, "mean_absolute_difference_as_percent_of_the_mean_size": 3.2, "mean_absolute_difference_in_changes_between_members_as_percent_of_their_mean_size": 3.8}, "r²SCAN-D4 against ωB97M-V": {"on_each_member's_sign": {"agree": 2, "disagree": 0}, "on_each_pair's_order": {"agree": 1, "disagree": 0}, "mean_difference": -4.1, "mean_absolute_difference_as_percent_of_the_mean_size": 14.1, "mean_absolute_difference_in_changes_between_members_as_percent_of_their_mean_size": 32.3}, "LC-ωPBE-D3(BJ) against ωB97M-V": {"on_each_member's_sign": {"agree": 2, "disagree": 0}, "on_each_pair's_order": {"agree": 1, "disagree": 0}, "mean_difference": 3.75, "mean_absolute_difference_as_percent_of_the_mean_size": 9.6, "mean_absolute_difference_in_changes_between_members_as_percent_of_their_mean_size": 6.2}, "CCSD(T) against ωB97M-V": {"on_each_member's_sign": {"agree": 2, "disagree": 0}, "on_each_pair's_order": {"agree": 1, "disagree": 0}, "mean_difference": 7.3, "mean_absolute_difference_as_percent_of_the_mean_size": 18.7, "mean_absolute_difference_in_changes_between_members_as_percent_of_their_mean_size": 13.5}, "ωB97M-V in C-PCM against ωB97M-V": {"on_each_member's_sign": {"agree": 2, "disagree": 0}, "on_each_pair's_order": {"agree": 1, "disagree": 0}, "mean_difference": 2.2, "mean_absolute_difference_as_percent_of_the_mean_size": 5.6, "mean_absolute_difference_in_changes_between_members_as_percent_of_their_mean_size": 5.9}}}, {"quantity": "the path's highest free energy above the separate reactants at 25 °C, in kJ/mol", "methods_and_checks": ["Each cluster is a free molecule, whose name gives the bond that breaks after a dash, or as atoms 1 and 2 of its SMILES, and one step's rate isn't a film's etch rate. The functionals' values are def2-TZVPD single points by PySCF 2.15.1, in SMD water unless another continuum is named, on B3LYP-D4's structures, which a learned potential proposed, and with B3LYP-D4's vibrations. Any CCSD(T) is Psi4 1.11's DLPNO, with MP2's correction to the basis limit and ωB97M-V's solvation. The separate reactants are the cluster alone, and the etchant with its waters, each at 1 mol/L but for water, which is pure. Every method's barrier is along the path whose top is the lowest found by ωB97M-V, though it may start from a minimum beside that path, and every method's highest free energy is on that same path, which needn't be the lowest by the other methods. These calculations missed their check against measurements. ωB97M-V's barriers are 13 kJ/mol (17%) off on average for molecules in water, and order 49 of 53 clearly different pairs rightly, but its differences are about as far off as the measured ones are large. Against films' etch rates it's 27 kJ/mol (30%) off for Si, Ge and their compounds, and 44 (54%) too low for metals' oxides. It orders only 24 of 35 clear pairs of films rightly, and wrongly makes nitride faster than silica in dilute HF, and Ge slower than Si in H₂O₂."], "members": [{"member": "Si(OH)₃–NH₂", "ωB97M-V": 18.8, "PBE0-D3(BJ)": 17.9, "r²SCAN-D4": 6.1, "LC-ωPBE-D3(BJ)": 21.2, "CCSD(T)": 26.9, "ωB97M-V in C-PCM": 21.9}, {"member": "Si(OH)₃–NHSiH₃", "ωB97M-V": 56.0, "PBE0-D3(BJ)": 56.6, "r²SCAN-D4": 46.4, "LC-ωPBE-D3(BJ)": 58.7, "CCSD(T)": 65.6, "ωB97M-V in C-PCM": 59.2}], "agreement": {"margin": 4.0, "all methods": {"on_each_member's_sign": {"agree": 2, "disagree": 0}, "on_each_pair's_order": {"agree": 1, "disagree": 0}}, "PBE0-D3(BJ) against ωB97M-V": {"on_each_member's_sign": {"agree": 2, "disagree": 0}, "on_each_pair's_order": {"agree": 1, "disagree": 0}, "mean_difference": -0.15, "mean_absolute_difference_as_percent_of_the_mean_size": 2.0, "mean_absolute_difference_in_changes_between_members_as_percent_of_their_mean_size": 4.0}, "r²SCAN-D4 against ωB97M-V": {"on_each_member's_sign": {"agree": 2, "disagree": 0}, "on_each_pair's_order": {"agree": 1, "disagree": 0}, "mean_difference": -11.2, "mean_absolute_difference_as_percent_of_the_mean_size": 29.8, "mean_absolute_difference_in_changes_between_members_as_percent_of_their_mean_size": 8.3}, "LC-ωPBE-D3(BJ) against ωB97M-V": {"on_each_member's_sign": {"agree": 2, "disagree": 0}, "on_each_pair's_order": {"agree": 1, "disagree": 0}, "mean_difference": 2.55, "mean_absolute_difference_as_percent_of_the_mean_size": 6.8, "mean_absolute_difference_in_changes_between_members_as_percent_of_their_mean_size": 0.8}, "CCSD(T) against ωB97M-V": {"on_each_member's_sign": {"agree": 2, "disagree": 0}, "on_each_pair's_order": {"agree": 1, "disagree": 0}, "mean_difference": 8.85, "mean_absolute_difference_as_percent_of_the_mean_size": 23.7, "mean_absolute_difference_in_changes_between_members_as_percent_of_their_mean_size": 4.0}, "ωB97M-V in C-PCM against ωB97M-V": {"on_each_member's_sign": {"agree": 2, "disagree": 0}, "on_each_pair's_order": {"agree": 1, "disagree": 0}, "mean_difference": 3.15, "mean_absolute_difference_as_percent_of_the_mean_size": 8.4, "mean_absolute_difference_in_changes_between_members_as_percent_of_their_mean_size": 0.3}}}, {"quantity": "the free energy of the whole reaction with the neutral reagent, between separate molecules with no explicit water at 25 °C, in kJ/mol", "methods_and_checks": ["Each cluster is a free molecule, whose name gives the bond that breaks after a dash, or as atoms 1 and 2 of its SMILES, and one step's rate isn't a film's etch rate. The functionals' values are def2-TZVPD single points by PySCF 2.15.1, in SMD water unless another continuum is named, on B3LYP-D4's structures, which a learned potential proposed, and with B3LYP-D4's vibrations. Any CCSD(T) is Psi4 1.11's DLPNO, with MP2's correction to the basis limit and ωB97M-V's solvation. The separate reactants are the cluster alone, and the etchant with its waters, each at 1 mol/L but for water, which is pure.", "Against eight measured equilibria, ωB97M-V's net reactions are 28 kJ/mol (109%) too favourable for the four in which HF replaces a borate's OH, and 6 (47%) off on average for the rest.", "Against the NBS tables (Wagman et al., J. Phys. Chem. Ref. Data 11, Suppl. 2, 1982), ωB97M-V in SMD hydrates a lone HF 14 kJ/mol (43%) too weakly, and a water 4 kJ/mol (16%) too strongly, which by itself makes the side with HF too high."], "members": [{"member": "Si(OH)₃–NH₂", "ωB97M-V": -78.5, "PBE0-D3(BJ)": -75.1, "r²SCAN-D4": -83.5, "LC-ωPBE-D3(BJ)": -74.2, "CCSD(T)": -80.0, "ωB97M-V in C-PCM": -81.8}, {"member": "Si(OH)₃–NHSiH₃", "ωB97M-V": -71.6, "PBE0-D3(BJ)": -68.0, "r²SCAN-D4": -76.7, "LC-ωPBE-D3(BJ)": -66.6, "CCSD(T)": -71.5, "ωB97M-V in C-PCM": -73.3}], "agreement": {"margin": 4.0, "all methods": {"on_each_member's_sign": {"agree": 2, "disagree": 0}, "on_each_pair's_order": {"agree": 1, "disagree": 0}}, "PBE0-D3(BJ) against ωB97M-V": {"on_each_member's_sign": {"agree": 2, "disagree": 0}, "on_each_pair's_order": {"agree": 1, "disagree": 0}, "mean_difference": 3.5, "mean_absolute_difference_as_percent_of_the_mean_size": 4.7, "mean_absolute_difference_in_changes_between_members_as_percent_of_their_mean_size": 2.9}, "r²SCAN-D4 against ωB97M-V": {"on_each_member's_sign": {"agree": 2, "disagree": 0}, "on_each_pair's_order": {"agree": 1, "disagree": 0}, "mean_difference": -5.05, "mean_absolute_difference_as_percent_of_the_mean_size": 6.7, "mean_absolute_difference_in_changes_between_members_as_percent_of_their_mean_size": 1.4}, "LC-ωPBE-D3(BJ) against ωB97M-V": {"on_each_member's_sign": {"agree": 2, "disagree": 0}, "on_each_pair's_order": {"agree": 1, "disagree": 0}, "mean_difference": 4.65, "mean_absolute_difference_as_percent_of_the_mean_size": 6.2, "mean_absolute_difference_in_changes_between_members_as_percent_of_their_mean_size": 10.1}, "CCSD(T) against ωB97M-V": {"on_each_member's_sign": {"agree": 2, "disagree": 0}, "on_each_pair's_order": {"agree": 1, "disagree": 0}, "mean_difference": -0.7, "mean_absolute_difference_as_percent_of_the_mean_size": 1.1, "mean_absolute_difference_in_changes_between_members_as_percent_of_their_mean_size": 23.2}, "ωB97M-V in C-PCM against ωB97M-V": {"on_each_member's_sign": {"agree": 2, "disagree": 0}, "on_each_pair's_order": {"agree": 1, "disagree": 0}, "mean_difference": -2.5, "mean_absolute_difference_as_percent_of_the_mean_size": 3.3, "mean_absolute_difference_in_changes_between_members_as_percent_of_their_mean_size": 23.2}}}]}